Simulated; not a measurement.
{"formula": "ZnTiO3", "space_group": "Cmc2_1", "property": "refractive index and optical absorption", "method": {"name": "r²SCAN by independent particles, moved to HSE06's gap, without excitons, local fields, phonons or spin–orbit coupling", "program": "dft", "known_error": "In our tests on 54 crystals with direct gaps over 1.2 eV, it missed the refractive index measured below the gap by 3% on average, while Abbe numbers were about a quarter too high, and absorption near the edge was often only half the measured."}, "notes": ["The onsets share the error of HSE06's gap. In our tests on 35 oxides of early transition metals to which it gave over 4 eV, HSE06's gap was always wider than the measured one, mostly an edge of absorption, by 1.0 eV on average.", "Coordinates of k are in the reciprocal axes of the conventional cell.", "The remaining notes are on the crystal's structure and ground state.", "The gap in r²SCAN is typically 20 to 30% too narrow, by our tests."], "structure": {"cell": {"a": 3.02, "b": 13.706, "c": 5.093}, "sites": [["Zn", "4a", 0, 0.0455, 0], ["Ti", "4a", 0, 0.3268, 0.0194], ["O", "4a", 0, 0.0964, 0.3496], ["O", "4a", 0, 0.2448, 0.6625], ["O", "4a", 0, 0.4193, 0.2816]], "relaxed_in": "r²SCAN", "starting_structure": "a calculated one from the Alexandria database"}, "values": {"refractive_index_at_long_wavelengths": 2.22, "electronic_permittivity": 4.94, "refractive_index_at_589_nm": 2.3, "refractive_index_at_589_nm_by_polarisation": {"along a": 2.34, "along b": 2.28, "along c": 2.28}, "birefringence_at_long_wavelengths": 0.067, "birefringence_at_589_nm": 0.068, "abbe_number": 21, "onset_of_direct_absorption_at_1_per_μm_eV": 4.16, "onset_above_band_gap_eV": 0.09, "onset_of_direct_absorption_at_10_per_μm_eV": 4.62, "direct_absorption_at_589_nm_per_μm": 0, "efficiency_of_an_ideal_solar_cell_0.5_μm_thick_by_direct_absorption_percent": 0.0}, "ground_state": {"method": "r²SCAN", "program": "dft", "energy_above_hull_meV_per_atom": 69, "magnetic_order": "none"}, "notes_on_the_results": {"notes": ["Every transition is moved up by 1.27 eV, which makes the least direct gap 4.14 eV, as in HSE06. The band gap in HSE06 is 4.07 eV, and without phonons nothing is absorbed between the two.", "The transition across r²SCAN's least direct gap, at the zone-boundary point k = (0, 1, 0), is weak: its Kane energy 2|p|²/m is 0.02 eV, as a mean over polarisations (0.00 along a, 0.00 along b and 0.06 along c). The first transition at that point whose mean Kane energy is 1 eV or more lies 2.13 eV higher.", "Some polarisation reaches 1 per μm at 4.14 eV, and at 4.40 eV all of them do, a spread of 0.27 eV. By axis, it is first reached at 4.40 eV along a, 4.14 eV along b and 4.22 eV along c.", "Up to 11 eV, the mean ε₂, smoothed by 0.1 eV, has peaks of 11 at 5.5 eV and 6.3 at 8.3 eV.", "The remaining notes are on the crystal's structure and ground state.", "Another structure of this formula, one from the Materials Project in space group R-3, lies 61 meV per atom below the crystal."]}, "run_times": {"this_property": ["HSE06 single point with band energies (10 atoms, 135 k-points, bands at 8 k-points): 22 s on 16 vCPUs (AMD EPYC).", "r²SCAN single point with independent-particle optics (10 atoms, 162 k-points, 78 bands, k·p interpolation between the k-points): 39 s on 4 vCPUs (AMD EPYC).", "r²SCAN single point with independent-particle optics (10 atoms, 162 k-points, 1 k-point for the optics, 26 empty bands): 19 s on 4 vCPUs (AMD EPYC).", "Together these used 9.7 vCPU-minutes."]}}